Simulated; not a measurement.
{"formula": "Ba2Ir2In", "space_group": "Immm", "property": "relaxed structure and formation energy", "method": {"name": "r²SCAN", "program": "our DFT code", "known_error": "On alloys and other crystals with few anions or none in our tests, it missed measured formation enthalpies by 0.05 eV per atom and volumes by 1.5% on average. Its competing phases and elements may have used any of our builds. Put on one zero, their energies agreed within 0.13 meV per atom in nine of ten, but about one magnetic run in fifty ended in another state."}, "notes": ["A learned potential took the relaxation's first steps, and DFT finished it. No distortion of lower symmetry was looked for, except any that an order of spins or orbitals brings, so the crystal may be unstable against one.", "The values with spin–orbit coupling rest on a further run, with no atom moved. All the others leave it out. In our tests on six compounds, our DFT code and VASP differed by 0.01 eV per atom on average in the coupling's effect on the formation energy.", "The hull is built from a list of measured and predicted phases of these elements, in the same method. Most of those were relaxed by a learned potential and then loosely by DFT, which in a few left the potential's cell as it was.", "In our tests the cohesive energies of 22 transition metals missed by 0.4 eV per atom on average, and a compound carries its elements' errors in proportion.", "The states at the Fermi level are averaged over about 0.1 eV.", "The formation energy is relative to bcc Ba, fcc Ir and tetragonal In."], "structure": {"cell": {"a": 4.4, "b": 5.987, "c": 10.255}, "sites": [["Ba", "4i", 0, 0, 0.3007], ["Ir", "4g", 0, 0.2895, 0], ["In", "2b", 0, 0.5, 0.5]], "relaxed_in": "r²SCAN", "before_relaxation": {"source": "a calculated one from the Alexandria database", "space_group": "Immm", "cell": {"a": 4.445, "b": 6.045, "c": 10.316}, "sites": [["Ba", "4i", 0, 0, 0.3005], ["Ir", "4g", 0, 0.2891, 0], ["In", "2b", 0, 0.5, 0.5]]}}, "values": {"formation_energy_eV_per_atom": -0.333, "energy_above_hull_meV_per_atom": 116, "cohesive_energy_eV_per_atom": 4.48, "band_gap_eV": 0.0, "states_at_fermi_level_per_eV_per_atom": 0.45, "unenhanced_sommerfeld_coefficient_mJ_per_K2_per_mol_of_atoms": 1.07, "density_g_per_cm3": 9.51, "volume_Å3_per_atom": 27.02, "magnetic_order": "none", "formation_energy_with_spin_orbit_eV_per_atom": -0.319, "band_gap_with_spin_orbit_eV": 0.0, "states_at_fermi_level_with_spin_orbit_per_eV_per_atom": 0.59, "dimensions_of_bonding": 3, "is_polar": false, "nearest_neighbours_Å": {"Ir–Ir": 2.52, "Ir–In": 2.8, "Ba–Ir": 3.26}, "neighbours": {"Ba": "6 Ir (4 at 3.26 and 2 at 3.54 Å), 4 In (2 at 3.62 and 2 at 3.79 Å) and 4 Ba at 3.86 Å", "Ir": "1 Ir at 2.52 Å, 2 In at 2.80 Å and 6 Ba (4 at 3.26 and 2 at 3.54 Å) [1 more Ir at 3.47 Å]", "In": "4 Ir at 2.80 Å and 8 Ba (4 at 3.62 and 4 at 3.79 Å) [icosahedron]"}, "lowest_mixture_of_other_formulas": [{"formula": "BaIr2", "space_group": "P4_332", "share_of_atoms": 0.6, "formation_energy_eV_per_atom": -0.362, "structure_is_by_analogy": true}, {"formula": "BaIn", "space_group": "Cmcm", "share_of_atoms": 0.4, "formation_energy_eV_per_atom": -0.579, "structure_is_from": "the Materials Project"}], "energy_above_that_mixture_meV_per_atom": 116}, "notes_on_the_results": {"notes": ["Another structure of this formula, one from Alexandria in space group C2/c, lies 36 meV per atom below the crystal. That structure has a formation energy of −0.369 eV per atom and 27.2 Å³ per atom, and is listed with 10 atoms in its primitive cell. On its own mesh of k-points, that structure's gap is zero in r²SCAN.", "No lower state came from starting with parallel or opposed spins."]}, "run_times": {"relaxation_and_ground_state": ["The learned potential PET-MAD, first guess at the structure, which DFT may not use (5 atoms): 15 s on 4 vCPUs (Intel Xeon).", "Our DFT code, r²SCAN single point, 9 runs (5 atoms): from 5 s (256 k-points, light settings) to 15 s (240 k-points, spin-polarised, light settings) on 4 vCPUs (Intel Xeon), summing to 83 s.", "Our DFT code, r²SCAN single point, 4 runs (10 atoms, spin-polarised, light settings): from 6 s (160 k-points) to 12 s (128 k-points) on 16 vCPUs, summing to 31 s.", "Our DFT code, r²SCAN relaxation (5 atoms, 300 k-points, 6 steps): 34 s on 4 vCPUs (Intel Xeon).", "Our DFT code, r²SCAN single point with band energies (5 atoms, 320 k-points, bands at 323 k-points): 8 s on 16 vCPUs (Intel Xeon).", "Our DFT code, r²SCAN single point with density of states (5 atoms, 135 k-points, 1,080-point k-mesh for the density of states): 15 s on 4 vCPUs (Intel Xeon).", "Our DFT code, r²SCAN+SOC single point with density of states (5 atoms, 135 k-points, 1,080-point k-mesh for the density of states): 19 s on 16 vCPUs (Intel Xeon).", "Together these used 25 vCPU-minutes."]}}